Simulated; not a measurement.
{"formula": "Cd2GeO4", "space_group": "Pnma", "property": "effective masses", "method": {"name": "r²SCAN without spin–orbit coupling or phonons, as the bare bands' conductivity masses, averaged over each edge's carriers at 300 K", "program": "The DFT code and BoltzTraP2 26.3.1", "known_error": "In our tests against HSE06 with spin–orbit coupling, r²SCAN's mean masses were 8% off for the electrons of 12 semiconductors and 13% off for the holes of nine, which were mostly too light."}, "notes": ["A carrier's mass is the harmonic mean over directions.", "The distance to the next band is the least at one k-point, among the states within 0.1 eV of the edge.", "The remaining notes are on the crystal's structure and ground state.", "The gap of an oxide of Zn, Cd, In or tetravalent Sn in r²SCAN is often half the real one."], "structure": {"cell": {"a": 11.179, "b": 6.597, "c": 5.22}, "sites": [["Cd", "4a", 0, 0, 0], ["Cd", "4c", 0.2197, 0.25, 0.4883], ["Ge", "4c", 0.4017, 0.25, 0.933], ["O", "4c", 0.0471, 0.25, 0.7105], ["O", "4c", 0.4038, 0.25, 0.2668], ["O", "8d", 0.1652, 0.539, 0.2801]], "relaxed_in": "r²SCAN", "starting_structure": "a measured one from the Crystallography Open Database"}, "values": {"electron_mass_mₑ": 0.27, "electron_masses_by_direction_mₑ": {"along c": 0.25, "along b": 0.27, "along a": 0.28}, "electron_density_of_states_mass_mₑ": 0.26, "effective_density_of_conduction_states_at_300_K_per_cm3": 3.4e+18, "conduction_bottom_at": "Γ", "distance_to_the_next_conduction_band_eV": 1.79, "hole_mass_mₑ": 2.4, "hole_masses_by_direction_mₑ": {"along b": 1.1, "along c": 4.2, "along a": 7.4}, "hole_density_of_states_mass_mₑ": 4.4, "effective_density_of_valence_states_at_300_K_per_cm3": 2.3e+20, "valence_top_at": "Γ", "distance_to_the_next_valence_band_eV": 0.0}, "measured": ["Measured on Cd2GeO4 (amorphous): electron mass 0.33 m_e."], "ground_state": {"method": "r²SCAN", "program": "dft", "energy_above_hull_meV_per_atom": 0, "magnetic_order": "none"}, "run_times": {"this_property": ["r²SCAN single point with band energies, 6 runs (28 atoms, 24 k-points): from 15 s (bands at 36 k-points) to 44 s (bands at 320 k-points) on 16 vCPUs (AMD EPYC), summing to 3.5 min.", "BoltzTraP2, band interpolation and Boltzmann transport (28 atoms, 9 bands, 532 irreducible k-points): 11 s on 4 vCPUs (AMD EPYC).", "Together these used 57 vCPU-minutes."]}}